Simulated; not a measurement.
{"formula": "AgScSe2", "space_group": "P2_12_12_1", "property": "relaxed structure and formation energy", "method": {"name": "r²SCAN", "program": "dft", "known_error": "On compounds other than oxides and halides in our tests, it missed measured formation enthalpies by 0.06 eV per atom and volumes by 1.6% on average. Its competing phases and elements may have used any of our builds. Put on one zero, their energies agreed within 0.13 meV per atom in nine of ten, but about one magnetic run in fifty ended in another state."}, "notes": ["A learned potential took the relaxation's first steps, and DFT finished it. No distortion of lower symmetry was looked for, except any that an order of spins or orbitals brings, so the crystal may be unstable against one.", "The hull is built from a list of measured and predicted phases of these elements, in the same method. Most of those were relaxed by a learned potential and then loosely by DFT, which in a few left the potential's cell as it was.", "In our tests the cohesive energies of 22 transition metals missed by 0.4 eV per atom on average, and a compound carries its elements' errors in proportion.", "A label such as Se1 counts that element's sites, in the structure's order.", "The formation energy is relative to fcc Ag, hcp Sc (ferromagnetic in r²SCAN, unlike the real metal; the moments lower that metal by about 40 meV per Sc atom) and trigonal Se.", "A real form can lie above another if it is made at high pressure or temperature. DFT can also misrank two forms, as r²SCAN puts rutile above anatase, and hcp Co above bcc.", "r²SCAN puts Cu's and Ag's filled d levels too high, so such a compound's gap is typically 0.6 to 1.1 eV too narrow, and can close."], "values": {"formation_energy_eV_per_atom": -1.263, "energy_above_hull_meV_per_atom": 18, "cohesive_energy_eV_per_atom": 4.25, "band_gap_eV": 1.08, "gap_is_direct": true, "least_direct_gap_eV": 1.08, "density_g_per_cm3": 5.78, "volume_Å3_per_atom": 22.33, "magnetic_order": "none", "dimensions_of_bonding": 3, "is_polar": false, "nearest_neighbours_Å": {"Ag–Se": 2.7, "Sc–Se": 2.7}, "neighbours": {"Ag": "4 Se at 2.70 Å and 3 Sc (1 at 3.44, 1 at 3.46 and 1 at 3.53 Å) [AgSe₄, with angles of 94 to 140°]", "Sc": "6 Se at 2.70 to 2.78 Å and 3 Ag (1 at 3.44, 1 at 3.46 and 1 at 3.53 Å) [ScSe₆ octahedron, angles 85 to 96°]", "Se1": "2 Ag at 2.70 Å and 3 Sc (1 at 2.73, 1 at 2.74 and 1 at 2.78 Å)", "Se2": "3 Sc (1 at 2.70 and 2 at 2.73 Å) and 2 Ag at 2.70 Å"}, "shortest_distances_of_other_pairs_Å": {"Ag–Ag": 3.76, "Sc–Sc": 3.99}, "lowest_mixture_of_other_formulas": [{"formula": "Sc2Se3", "space_group": "Fddd", "share_of_atoms": 0.625, "formation_energy_eV_per_atom": -1.97, "structure_is_from": "the Materials Project"}, {"formula": "Ag2Se", "space_group": "P2_12_12_1", "share_of_atoms": 0.375, "formation_energy_eV_per_atom": -0.132, "structure_is_from": "the Materials Project"}], "energy_above_that_mixture_meV_per_atom": 18}, "measured": ["Measured: density 5.33 g/cm³ (orthorhombic, AgErSe2 type, X-ray density)."], "structure": {"cell": {"a": 3.988, "b": 6.775, "c": 13.224}, "sites": [["Ag", "4a", 0.0245, 0.2133, 0.3811], ["Sc", "4a", 0.2254, 0.7196, 0.3698], ["Se", "4a", 0.224, 0.5765, 0.7252], ["Se", "4a", 0.2303, 0.9709, 0.531]], "relaxed_in": "r²SCAN", "before_relaxation": {"source": "a calculated one from the Materials Project", "space_group": "P2_12_12_1", "cell": {"a": 3.996, "b": 6.781, "c": 13.218}, "sites": [["Ag", "4a", 0.0154, 0.2127, 0.3807], ["Sc", "4a", 0.2244, 0.7178, 0.3696], ["Se", "4a", 0.2233, 0.5779, 0.7255], ["Se", "4a", 0.229, 0.9711, 0.5304]]}}, "notes_on_the_results": {"notes": ["Through its 4 Se, Ag shares edges with 3 Sc, and corners with 4 Ag (Ag–Se–Ag 88 to 128°) and 6 Sc. Through its 6 Se, Sc shares edges with 3 Ag and 4 Sc, and corners with 6 Ag and 4 Sc (Sc–Se–Sc 129 to 137°).", "Another structure of this formula, one from the Materials Project in space group P-3m1, lies 18 meV per atom below the crystal. That structure has a formation energy of −1.281 eV per atom and 21.8 Å³ per atom, and is listed with 4 atoms in its primitive cell. On its own mesh of k-points, that structure's gap is 1.1 eV in r²SCAN. The Materials Project or the COD lists a sample in that space group.", "The relaxed crystal is itself among the listed phases, one from the Materials Project, and the Materials Project or the COD lists a sample in its space group.", "No moments survive from a start with parallel spins.", "The band gap is direct, at Γ."]}, "run_times": {"relaxation_and_ground_state": ["r²SCAN single point, 2 runs (16 atoms): 30 s (24 k-points, spin-polarised) and 36 s (112 k-points) on 4 vCPUs (AMD EPYC).", "r²SCAN relaxation (16 atoms, 24 k-points, 6 steps): 31 s on 4 vCPUs (AMD EPYC).", "r²SCAN single point with band energies (16 atoms, 24 k-points, bands at 70 k-points): 21 s on 16 vCPUs (AMD EPYC).", "r²SCAN single point with band energies, 2 runs (16 atoms, 24 k-points): 22 s (bands at 10 k-points) and 25 s (bands at 19 k-points) on 4 vCPUs (AMD EPYC).", "Together these used 15 vCPU-minutes."]}}